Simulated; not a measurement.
{"formula": "ZrTi3Nb3", "space_group": "P2_1/m", "property": "plasma frequency and Fermi velocity", "method": {"name": "r²SCAN", "program": "The DFT code and BoltzTraP2 26.3.1", "known_error": "In our tests on 28 metals, its plasma frequencies missed the measured ones by 13% in the median and were mostly too high, most of all in the magnets Fe and FeSn, at 1.7 and 2.6 times the measured."}, "notes": ["BoltzTraP2 interpolated the bands from 4565 irreducible k-points. The sums over the Fermi surface are at 300 K, without spin–orbit coupling. The plasma frequency is Drude's, unscreened. All electrons are taken to have one mean free path λ, which isn't calculated. Correlations that make electrons heavier are left out.", "These are the figures of the magnetic order that is given, and can change much with that order."], "caution": "The crystal's structure or ground state is in some doubt; see the notes after the results.", "structure": {"cell": {"a": 7.281, "b": 4.765, "c": 8.127, "beta": 114.04}, "sites": [["Zr", "2e", 0.1434, 0.25, 0.4767], ["Ti", "2e", 0.286, 0.25, 0.191], ["Ti", "2e", 0.4257, 0.25, 0.9], ["Ti", "2e", 0.8615, 0.25, 0.0394], ["Nb", "2e", 0.5739, 0.25, 0.597], ["Nb", "2e", 0.6882, 0.25, 0.2837], ["Nb", "2e", 0.9745, 0.25, 0.7609]], "relaxed_in": "r²SCAN", "starting_structure": "a calculated one from the Alexandria database"}, "values": {"plasma_frequency_eV": 2.36, "rms_fermi_velocity_1e5_m_per_s": 1.74, "resistivity_times_mean_free_path_1e-16_ohm_m2": 17.0, "lowest_plasma_frequency_eV": 2.23, "highest_plasma_frequency_eV": 2.56, "resistivity_times_mean_free_path_along_best_axis_1e-16_ohm_m2": 14.5, "resistivity_times_mean_free_path_along_worst_axis_1e-16_ohm_m2": 19.4}, "ground_state": {"method": "r²SCAN", "program": "dft", "energy_above_hull_meV_per_atom": 84, "magnetic_order": "antiferromagnetic"}, "notes_on_the_results": {"notes": ["The plasma frequency is 2.56 eV at 13° from c, 2.28 along b and 2.23 at 13° from the normal to the bc plane, with a root mean square of 2.36. On their own k-mesh, these sums have 1.29 states per eV and atom at the Fermi level.", "The resistivity times λ is 14.5 × 10⁻¹⁶ Ω m² at 10° from c, 17.9 along b and 19.4 at 10° from the normal to the bc plane, with a harmonic mean of 17.0.", "The remaining notes are on the crystal's structure and ground state.", "DFT often gives a metal weak moments that the real one lacks, so this one's may not be real."]}, "run_times": {"this_property": ["r²SCAN single point with band energies, 21 runs (14 atoms, 378 k-points, spin-polarised): from 87 s (bands at 93 k-points) to 3.1 min (bands at 416 k-points) on 16 vCPUs (AMD EPYC), summing to 48 min.", "BoltzTraP2, band interpolation and Boltzmann transport, 4 runs (14 atoms, 28 bands): from 4 s (93 irreducible k-points) to 22 s (1,665 irreducible k-points) on 4 vCPUs (AMD EPYC), summing to 40 s.", "BoltzTraP2, band interpolation and Boltzmann transport (14 atoms, 28 bands, 4,565 irreducible k-points): 53 s on 32 vCPUs (AMD EPYC).", "Together these used 13 vCPU-hours."]}}